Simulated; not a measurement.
{"formula": "SrMgAu", "space_group": "P-62m", "property": "electric field gradients and quadrupole couplings", "method": {"name": "r²SCAN", "program": "dft", "known_error": "These runs use's own PAW data, which differ from the ground state's."}, "notes": ["The gradients are for atoms at rest. Vzz is the tensor's principal value of largest size. A coupling is the size of eQVzz/h, for the isotope's tabulated quadrupole moment Q (Stone, IAEA, INDC(NDS)-0833, 2021). A site's number counts its element's sites in the structure's order.", "Spin–orbit coupling is left out, which can move the gradients at and beside Au. In our tests it moved some heavy elements' by next to nothing, and Bi's in Bi₂Se₃ by over half."], "caution": "Some of these results are doubtful; see the notes after them.", "structure": {"cell": {"a": 7.876, "c": 4.431}, "sites": [["Sr", "3f", 0.4129, 0, 0], ["Mg", "3g", 0.7662, 0, 0.5], ["Au", "1a", 0, 0, 0], ["Au", "2d", "1/3", "2/3", 0.5]], "relaxed_in": "r²SCAN", "starting_structure": "a calculated one from the Alexandria database"}, "values": {"sites": {"Sr": {"Vzz_1e21_V_per_m2": -2.25, "asymmetry": 0.84, "isotope": "87Sr", "quadrupole_coupling_size_MHz": 16.6, "highest_NQR_line_MHz": 2.6}, "Mg": {"Vzz_1e21_V_per_m2": 0.89, "asymmetry": 0.53, "isotope": "25Mg", "quadrupole_coupling_size_MHz": 4.3, "highest_NQR_line_MHz": 1.23}, "Au1": {"Vzz_1e21_V_per_m2": -6.17, "asymmetry": 0.0, "Vzz_axis": "along c", "isotope": "197Au", "quadrupole_coupling_size_MHz": 81.5, "highest_NQR_line_MHz": 40.8}, "Au2": {"Vzz_1e21_V_per_m2": 23.0, "asymmetry": 0.0, "Vzz_axis": "along c", "isotope": "197Au", "quadrupole_coupling_size_MHz": 305, "highest_NQR_line_MHz": 152}}}, "ground_state": {"method": "r²SCAN", "program": "dft", "energy_above_hull_meV_per_atom": 17, "magnetic_order": "none"}, "notes_on_the_results": {"notes": ["At Au1, a coarser mesh of k-points changes the gradient by 7%.", "By Löwdin's projections in the DFT code, Au1's d orbitals hold 9.76 electrons, and dxy + dx²−y² − (dxz + dyz)/2 − dz² is −0.01, with z along the axis of Vzz; Au2's d orbitals hold 9.73 electrons, and dxy + dx²−y² − (dxz + dyz)/2 − dz² is +0.01, with z along the axis of Vzz. These counts move charge from anions to cations, so they compare only between sites with like neighbours, and to about 0.03 electron. A positive imbalance makes Vzz more positive, but uneven p orbitals, which aren't counted, often outweigh it.", "The gradient at Au1 and Au2 is less sure than the known error says. Those of linear gold(I) were 11 to 38% too small, and those of square-planar gold(III) up to 1.9 mm/s off, most of all where the measured one is near zero.", "At Sr and Mg, a coarser mesh of k-points may change the gradient by up to a quarter, or by 0.04 × 10²¹ V/m² where it is small.", "Where the asymmetry is near 1, Vzz's sign and axis say little.", "The remaining notes are on the crystal's structure and ground state.", "The crystal lies 17 meV per atom above another structure of this formula, one from OQMD in space group Pnma."]}, "run_times": {"this_property": ["r²SCAN single point with electric field gradients (9 atoms, 2,299 k-points): 2.5 min on 4 vCPUs (Intel Xeon).", "r²SCAN single point with electric field gradients on a coarser k-mesh as a check (9 atoms, 896 k-points): 82 s on 4 vCPUs (Intel Xeon).", "r²SCAN single point (9 atoms, 539 k-points): 76 s on 4 vCPUs (Intel Xeon).", "Together these used 21 vCPU-minutes."]}}